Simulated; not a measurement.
{"formula": "BaAl2O4", "space_group": "P6_322", "property": "a calculation that gave no result", "of": {"calculation": "a search for hops in a learned potential", "settings": {"ion": "O", "by": "interstitial"}}, "method": {"name": "a search for hops in a learned potential, for the crystal as relaxed in r²SCAN", "program": "UPET 0.3.1, and the DFT code"}, "notes": ["The remaining notes are on the crystal's structure and ground state.", "The gap in r²SCAN is typically 20 to 30% too narrow, by our tests."], "structure": {"cell": {"a": 5.203, "c": 8.894}, "sites": [["Ba", "2b", 0, 0, 0.25], ["Al", "4f", "1/3", "2/3", 0.0541], ["O", "2c", "1/3", "2/3", 0.25], ["O", "6g", 0.6463, 0, 0]], "relaxed_in": "r²SCAN", "starting_structure": "a calculated one from the Materials Project"}, "ground_state": {"method": "r²SCAN", "program": "dft", "energy_above_hull_meV_per_atom": 0, "magnetic_order": "none"}, "notes_on_the_results": {"notes": ["No barrier is given for interstitial O, since the search in the learned potential failed to reach the saddle of a hop that may decide the barrier, and a second search, in PET-OMat, gave no sound path either. So DFT had no sound path to calculate. The search ran in the learned potential PET-MAD, in a supercell of 56 atoms that repeats every 8.9 Å, with the crystal's lattice held. The interstitial and its saddles were then relaxed again in a cell of 168 atoms (13.7 Å), whose energies are given. The potential has no notion of charge. In PET-MAD the perfect supercell is slightly unstable: relaxed from small random shifts, its atoms end up to 0.44 Å from their sites, and its energy falls by 1.9 meV per atom, or 0.11 eV in all. The hops are those of the distorted supercell, with one of each kind standing for the rest. The interstitial can rest in several forms. Form A is a pair of O atoms 5.29 Å apart that share one O1 site. Form B, which is 0.03 eV higher, is spread out, with 3 O atoms off their sites in place of 2, whose sites span 2.79 Å. Form C, which is 0.25 eV higher, is at (0.62, 0.18, 0.15), with 1 Al at 1.93 Å and 1 O at 1.52 Å. Energies are counted from the interstitial's lowest form. The interstitial's lowest hops are one from form A to form B, in which 2 atoms move together, by 1.11 and 0.81 Å, with its saddle at 0.09 eV; one from form A to form A, in which 2 atoms move together, by 0.93 and 0.93 Å, at 0.52 eV in the smaller cell; one from form C to form C, in which 2 atoms move together, by 1.65 and 1.65 Å, at 0.56 eV; one from form C to form C, of 1.87 Å in the ac plane, at 1.22 eV; one from form B to form C, in which 3 atoms move together, by 2.10, 2.00 and 0.77 Å, at 1.31 eV in the smaller cell. A saddle that is given only for the smaller cell couldn't be followed into the larger. Of 32 candidate hops, 9 were followed to a saddle, and 2 of those proved to be several hops in a row. As the potential relaxes them, without DFT, the hops that it followed to a saddle cross the crystal along c at 1.22 eV, which is at best an upper limit. That figure doesn't count as a value. Halfway along, and roughly relaxed by the potential in the smaller cell, 2 hops whose saddles weren't reached lie at 0.09 eV and 0.43 eV. The search broke down there, so that is no result. The search was then repeated with PET-OMat as the potential. As the potential relaxes them, without DFT, the hops that it followed to a saddle cross the crystal in the ab plane at 0.67 eV, which fails a check and may be far off. That figure doesn't count as a value. Halfway along, and roughly relaxed by the potential in the smaller cell, 3 hops whose saddles weren't reached lie at 0.02 eV, 0.11 eV and 0.68 eV. The search broke down there, so that is no result. One of their bands had its highest image at 0.95 eV when given up, which is no result either. Every barrier, place, length and energy here, but the perfect crystal's, comes from structures that the learned potential relaxed and DFT didn't. Fixed settings of the search for hops, unless a run says otherwise: BFGS relaxes the defect's forms to 0.015 eV/Å or for 150 steps, whichever comes first. A band starts with 5 to 9 images between its ends, and has springs of 1 eV/Å² and the improved tangent. FIRE moves it to 0.3 eV/Å or for 25 steps, and then, with its top image climbing and looser limits for the others, to 0.04 eV/Å or for 80 steps. A band that passes a resting place is split there. A top image that hasn't settled is then moved on its own, by BFGS. A hop is given up if its ends relax to other places, if over 0.12 eV/Å is left on its top image, or if an atom jumps over 2.2 Å between images. In a larger cell BFGS relaxes each form and saddle to 0.01 eV/Å or for 110 steps, with a saddle kept from moving along its band. Any band still running 120 minutes into the search is stopped, and so is any relaxation at 180 minutes. Within one search, any second potential only recalculates the energies, with no atom moved, and its figures aren't given here.", "In hindsight, the atoms don't move in step in the hops whose moves are 1.11 and 0.81 Å; and 2.10, 2.00 and 0.77 Å, though they're said to move together. At the top of each path, at least one of them has under a third of the fastest one's pace, for the length of its move."]}, "run_times": {"this_calculation": ["The learned potential PET-MAD, relaxations and nudged elastic bands for an interstitial's hops (57 atoms, at least 9 paths, minima and saddles relaxed again with 169 atoms): 2.1 h on 16 vCPUs (AMD EPYC).", "The learned potential PET-OMat, relaxations and nudged elastic bands for an interstitial's hops (57 atoms, at least 7 paths, minima and saddles relaxed again with 169 atoms): 26 min on 16 vCPUs (Intel Xeon).", "Together these used 41 vCPU-hours."]}}